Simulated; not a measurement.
{"reaction": "[NbO(OH)₄(H₂O)]⁻ + Cl⁻ + H⁺ ⇌ [NbOCl(OH)₃(H₂O)]⁻ + H₂O", "what": "Exchange of hydroxide, oxide or water for Cl⁻, and a proton, to give Nb(V) with 1 × chloride, at a net charge of −1", "ligand": {"name": "chloride", "as_a_neutral_molecule": "HCl", "SMILES_without_its_movable_protons,_and_with_its_donors_numbered": "[Cl-:1]"}, "about": "An equilibrium in water at 25 °C and infinite dilution, of the sort that decides what wet etches, cleans and polishes dissolve and keep in solution. A complex here has one central atom, and is given in its lowest form found, with whatever number of bound waters that has. Ions and ligands are crossed to fill series, so many of these species would really precipitate, polymerise or react further, or form too slowly to be seen, and none of that is considered.", "series": ["Exchange of hydroxide, oxide or water for Cl⁻, and a proton, to give M(V) with 1 × chloride, at a net charge of −1", "Exchange of hydroxide, oxide or water for L, with a charge of −1, and a proton, to give Nb(V) with 1 × L, at a net charge of −1", "Exchange of hydroxide, oxide or water for Cl⁻, and a proton, to give Nb(V) with n × chloride, at a net charge of −1", "Exchange of hydroxide, oxide or water for Cl⁻, and a proton, to give Nb(V) with 1 × chloride, at a net charge of q"], "method": {"solvent": "There are two models of the water, both inside a continuum. The fuller one gives each solute 12 explicit outer waters, beyond any that are bound to its centre. The other has no outer waters. The continuum has no hydrogen bonds, and hydrates small or highly charged ions too weakly, so without outer waters a reaction that neutralises charge is often too favourable by many powers of ten.", "structures": "The learned potential OrbMol-v2, with a cheap continuum and corrections from DFT, searched the number of bound waters, the donors, the protons' places, the shape and the conformation. The lowest forms were then relaxed in B3LYP-D4 by PySCF, in C-PCM water with SMD's radii, with def2-SVP on H to F, def2-TZVP on heavier atoms (less the main groups' f functions), and diffuse functions on N, chalcogens and halogens. They were ranked by their free energy in ωB97M-V, the main method, less 8 kJ/mol for each bound water, which is our estimate of its gain from outer waters. The lowest was given outer waters, as were any close second and any likely form with one or two more bound waters, which may last only among outer ones. The lowest of those was then taken, by that method and the potential's vibrations, or by DFT's own where those were in doubt. It's used in every method. The model with no outer waters uses the form from which that cluster was begun, which needn't be its own lowest. Except under its clusters, a species is described below as it is with no outer waters.", "outer_waters": "The learned potential searched about 250 arrangements of the outer waters on that form, and B3LYP-D4 relaxed the whole of the likeliest cluster in which the solute keeps its protons and ligands. Its vibrations are from one-sided differences of DFT's forces, less the potential's estimate of their anharmonic error. A solute X has the chemical potential of X(H₂O)₁₂, less that of (H₂O)₁₂ at a twelfth of the liquid's concentration. One minimum so stands for the liquid's many arrangements. Bound waters may come off as it relaxes, which leaves more than 12 outer ones, and those further ones are subtracted at water's own chemical potential. The solute's conformation isn't searched again among the waters, so it may keep an inner hydrogen bond that they would really open. A free ligand, or an ion with only water's ligands, usually has the mean of two or three independent searches. Any CCSD(T) value with outer waters is ωB97M-V's, plus what CCSD(T) changes in the reaction without them, in which each proton is for this counted as H₃O⁺ less H₂O. There is none if a species has another form among the waters.", "free_energies": "All methods share the terms for nuclear motion: a rigid rotor with B3LYP-D4's unscaled harmonic vibrations, from differences of its forces, with Grimme's free-rotor entropy for modes under about 100 cm⁻¹. Small imaginary wavenumbers, which waters' nearly free turns often give, count as real. The terms include the spin's multiplicity and the symmetry number, which for a complex and its clusters is that of its donors on the nearest ideal polyhedron, halved if it's chiral and its ligand isn't. A linear complex has the whole molecule's, if that is larger. Other forms, conformers and orbital degeneracy aren't counted. Solutes are at 1 mol/L, and water is the pure liquid.", "stand_ins": "So it searched again, with a closed-shell element standing in for the centre, for the forms and outer waters of [NbO(OH)₄(H₂O)]⁻, and for the forms and outer waters of [NbOCl(OH)₃(H₂O)]⁻. DFT relaxed both results with the real element, and the second was taken if it was clearly lower or a new form.", "energies": "Final energies are single points by PySCF, in the def2-TZVPD basis with density fitting, in SMD's continuum of water at 25 °C, with SMD18's radii for Br and I and at least 2 Å for each metal. Elements past Kr have def2's scalar-relativistic core potentials, and there is no other relativity, no spin–orbit coupling and no counterpoise correction. The second continuum is C-PCM, with 1.2 times the van der Waals radii (1.32 Å for H, and at least 2.4 Å for metals) and no surface tensions. The values in a vacuum are on the same structures. There most ions with two or more negative charges don't bind their last electrons, which only the basis holds in. CCSD(T) is a composite estimate of its basis limit in a vacuum, with ωB97M-V's solvation energy added: Hartree–Fock in quadruple zeta, MP2's correlation extrapolated from triple and quadruple zeta (both by PySCF), and Psi4's DLPNO-CCSD(T) less its local MP2 in triple zeta, with its normal cut-offs, but for a tight one on pairs and looser ones on triples. The bases are jun-cc-pV(n+d)Z for H, B to F and Al to Cl, cc-pwCVnZ for the d block, and aug-cc-pwCVnZ less its highest diffuse shell for the heavier p block, with core potentials from Cu on. The d block's outer cores and the heavier p block's d shells are correlated, and other cores are frozen. On 14 small reactions of ours, the local approximation was 0.014 eV (0.6% of their mean size) from canonical CCSD(T) on average, and at most 0.04 eV (3%), and bound every complex a little too weakly. The local approximation can err more for a metal's oxo ions than for other species. On seven such reactions it was within 0.04 eV of canonical CCSD(T) for four, and off by 1.0, 2.2 and 2.3 powers of ten for the rest, the last being for HMnO₄'s pKa with no outer waters, which it puts at −2.0 against the canonical −4.3 (about 50% off).", "water": "With outer waters, a water molecule's chemical potential is the step from (H₂O)₁₂ to (H₂O)₁₃, by the means of about 16 searches of each. Without them, it's that of one molecule in the continuum, at 55.34 mol/L.", "protons": "With outer waters, the proton's chemical potential is calculated, as the step from (H₂O)₁₂ to H⁺(H₂O)₁₂. Without them it isn't calculated: its hydration free energy is −1112.5 kJ/mol, which Tissandier and colleagues derived from measurements (as given by Kelly, Cramer and Truhlar, J. Phys. Chem. B 111, 408).", "properties": "Charges, spins and Wiberg's bond orders are of ωB97M-V's orbitals in SMD, in intrinsic atomic orbitals that are built on the free atoms' Hartree–Fock orbitals. The frontier levels are that calculation's too, where the lowest empty one is often a diffuse state, and the dipole is about the centre of mass.", "tests": "Of 464 species that were searched again with twice the starts, 13 came out over 14 kJ/mol lower with outer waters, which is 2.5 powers of ten in a constant, and 13 as much higher. The largest fall was 25 kJ/mol. Of 925 searches of outer waters on ions that had several, 1 ended over 25 kJ/mol above their middle one, or the lower of two. Such a stray is left out, but wouldn't be noticed in a complex with a ligand, which nearly always has only one. In 189 reactions with no outer waters, ωB97M-V/def2-QZVPPD was 2.9 kJ/mol from the main method on average (4.2% of their free energies' mean size). In 189 reactions with no outer waters, ωB97M-V by Psi4 was 0.9 kJ/mol from the main method on average (1.3% of their free energies' mean size).", "runs": "The runs below include those on rival forms, whose warnings needn't apply to the forms that are used."}, "results": [{"model": "with 12 outer waters", "equation": "[NbO(OH)₄(H₂O)]⁻ + Cl⁻ + H⁺ ⇌ [NbOCl(OH)₃(H₂O)]⁻ + H₂O", "known_error": "We found too few measured constants of this sort to check it. As a rough guide, this is the check of our binding constants. Against 553 binding constants that were measured, or follow from measured constants, ωB97M-V's values with 12 outer waters were 2.5 powers of ten off on average (50% of their mean size), with a mean error of +1.8.", "scatter": "Independent searches of one solute's outer waters scatter by about 6 kJ/mol, which here is a standard deviation of about 1.4 in the value.", "log₁₀ K of exchange": {"ωB97M-V": 3.5, "PBE0-D3(BJ)": 3.0, "r²SCAN-D4": 1.8, "CCSD(T)": 5.2}, "agreement": "The 4 methods agree in sign, and span 3.4, or 97% of ωB97M-V's value. They share the structures and the model of the water, whose errors aren't in that spread."}, {"model": "with no outer waters", "equation": "[NbO(OH)₄(H₂O)]⁻ + Cl⁻ + H⁺ ⇌ [NbOCl(OH)₃(H₂O)]⁻ + H₂O", "known_error": "We found too few measured constants of this sort to check it. As a rough guide, this is the check of our binding constants. Against 553 binding constants that were measured, or follow from measured constants, ωB97M-V's values with no outer waters were 9.3 powers of ten off on average (185% of their mean size), with a mean error of +9.3.", "log₁₀ K of exchange": {"ωB97M-V": 10.1, "PBE0-D3(BJ)": 13.3, "r²SCAN-D4": 11.9, "LC-ωPBE-D3(BJ)": 13.2, "CCSD(T)": 13.3}, "agreement": "The 5 methods agree in sign, and span 3.2, or 32% of ωB97M-V's value. They share the structures and the model of the water, whose errors aren't in that spread.", "in_another_continuum": {"ωB97M-V in C-PCM": 8.7}}], "free_energy's_parts_kJ_per_mol": {"ωB97M-V energy in a vacuum": -1522.8, "ωB97M-V SMD solvation": 303.7, "the protons' cited hydration": 1112.5, "B3LYP-D4 nuclear motion, with spin and symmetry": 49.1, "total with no outer waters": -57.5, "ωB97M-V change to the model with outer waters": 37.3, "total with 12 outer waters": -20.2}, "species": [{"species": "[NbO(OH)₄(H₂O)]⁻", "spin": "singlet", "coordination_number": 6, "shape": "distorted octahedral", "opposite_each_other": ["H₂O and O", "OH and OH", "OH and OH"], "bonds_to_the_centre": [{"donor": "O", "B3LYP-D4_lengths_Å": [1.757], "ωB97M-V_bond_orders": [1.69]}, {"donor": "OH", "B3LYP-D4_lengths_Å": [1.982, 1.998, 2.034, 2.035], "ωB97M-V_bond_orders": [0.77, 0.72, 0.63, 0.62]}, {"donor": "H₂O", "B3LYP-D4_lengths_Å": [2.583], "ωB97M-V_bond_orders": [0.13]}], "ωB97M-V_charges_e": {"Nb": 1.81, "OH, on average": -0.53, "O": -0.79, "H₂O": 0.08}, "most_positive_proton": {"on": "O", "ωB97M-V_charge_e": 0.42, "B3LYP-D4_bond_length_Å": 0.97}, "ωB97M-V_levels_eV": {"highest filled": -10.096, "lowest empty": 0.737}, "ωB97M-V_dipole_D": 12.19, "ωB97M-V_SMD_solvation_energy_kJ_per_mol": -361.4, "CCSD_T1_diagnostic": 0.0208, "B3LYP-D4_zero_point_energy_kJ_per_mol": 200.4, "symmetry_number": 4, "searched": {"relaxations by the learned potential": 528, "constitutions ranked by DFT": 22, "forms that DFT began to relax": 15}, "other_forms": [{"form": "[NbO(OH)₄]⁻", "spin": "singlet", "shape": "square pyramidal", "donors": {"OH": 4, "O": 1}, "free_energy_above_it_with_no_outer_waters_kJ_per_mol": {"ωB97M-V": -2.8, "PBE0-D3(BJ)": -9.1, "r²SCAN-D4": -3.4, "LC-ωPBE-D3(BJ)": -6.7}}, {"form": "[NbO₂(OH)₂]⁻", "spin": "singlet", "shape": "tetrahedral", "donors": {"OH": 2, "O": 2}, "free_energy_above_it_with_no_outer_waters_kJ_per_mol": {"ωB97M-V": 4.4, "PBE0-D3(BJ)": -7.9, "r²SCAN-D4": 5.9, "LC-ωPBE-D3(BJ)": -1.4}}], "forms_compared_with_outer_waters": {"about": "Each is from its own search, and as DFT left it. Their free energies are by ωB97M-V and the learned potential's vibrations, and are unsure by about 10 kJ/mol. ", "forms": [{"form": "[NbO(OH)₄(H₂O)]⁻", "spin": "singlet", "shape": "octahedral", "donors": {"OH": 4, "O": 1, "H₂O": 1}, "free_energy_kJ_per_mol": 0}, {"form": "[NbO(OH)₄]⁻", "spin": "singlet", "shape": "square pyramidal", "donors": {"OH": 4, "O": 1}, "free_energy_kJ_per_mol": 17}]}, "its_clusters_with_outer_waters": [{"hydrogen_bonds_given_to_the_outer_waters": 5, "hydrogen_bonds_taken_from_them": 8, "ωB97M-V_charge_on_them_e": -0.3, "B3LYP-D4_bonds_to_the_centre_Å": {"O": [1.755], "OH": [1.977, 2.021, 2.044, 2.047], "H₂O": [2.464]}, "ωB97M-V_chemical_potential_less_that_with_no_outer_waters_kJ_per_mol": -13.6}, {"hydrogen_bonds_given_to_the_outer_waters": 6, "hydrogen_bonds_taken_from_them": 8, "ωB97M-V_charge_on_them_e": -0.29, "B3LYP-D4_bonds_to_the_centre_Å": {"O": [1.791], "OH": [1.939, 2.004, 2.015, 2.067], "H₂O": [2.42]}, "ωB97M-V_chemical_potential_less_that_with_no_outer_waters_kJ_per_mol": -12.9}]}, {"species": "Cl⁻", "spin": "singlet", "ωB97M-V_most_negative_donor's_charge_e": -1.0, "ωB97M-V_levels_eV": {"highest filled": -8.9, "lowest empty": 2.17}, "ωB97M-V_dipole_D": 0.0, "ωB97M-V_SMD_solvation_energy_kJ_per_mol": -269.7, "CCSD_T1_diagnostic": 0.0066, "B3LYP-D4_zero_point_energy_kJ_per_mol": 0.0, "symmetry_number": 1, "its_clusters_with_outer_waters": [{"hydrogen_bonds_given_to_the_outer_waters": 0, "hydrogen_bonds_taken_from_them": 4, "ωB97M-V_charge_on_them_e": -0.25, "ωB97M-V_chemical_potential_less_that_with_no_outer_waters_kJ_per_mol": -32.2}, {"hydrogen_bonds_given_to_the_outer_waters": 0, "hydrogen_bonds_taken_from_them": 4, "ωB97M-V_charge_on_them_e": -0.27, "ωB97M-V_chemical_potential_less_that_with_no_outer_waters_kJ_per_mol": -30.5}, {"hydrogen_bonds_given_to_the_outer_waters": 0, "hydrogen_bonds_taken_from_them": 4, "ωB97M-V_charge_on_them_e": -0.26, "ωB97M-V_chemical_potential_less_that_with_no_outer_waters_kJ_per_mol": -31.9}]}, {"species": "[NbOCl(OH)₃(H₂O)]⁻", "spin": "singlet", "coordination_number": 6, "shape": "distorted octahedral", "opposite_each_other": ["Cl and O", "H₂O and OH", "OH and OH"], "bonds_to_the_centre": [{"donor": "Cl", "B3LYP-D4_lengths_Å": [2.799], "ωB97M-V_bond_orders": [0.27]}, {"donor": "O", "B3LYP-D4_lengths_Å": [1.742], "ωB97M-V_bond_orders": [1.78]}, {"donor": "OH", "B3LYP-D4_lengths_Å": [1.957, 1.979, 1.979], "ωB97M-V_bond_orders": [0.81, 0.76, 0.76]}, {"donor": "H₂O", "B3LYP-D4_lengths_Å": [2.312], "ωB97M-V_bond_orders": [0.25]}], "ωB97M-V_charges_e": {"Nb": 1.75, "Cl": -0.77, "OH, on average": -0.47, "O": -0.71, "H₂O": 0.16}, "most_positive_proton": {"on": "O", "ωB97M-V_charge_e": 0.434, "B3LYP-D4_bond_length_Å": 0.971}, "ωB97M-V_levels_eV": {"highest filled": -9.646, "lowest empty": 0.699}, "ωB97M-V_dipole_D": 7.41, "ωB97M-V_SMD_solvation_energy_kJ_per_mol": -296.6, "CCSD_T1_diagnostic": 0.0204, "B3LYP-D4_zero_point_energy_kJ_per_mol": 175.1, "symmetry_number": 1, "searched": {"relaxations by the learned potential": 528, "constitutions ranked by DFT": 24, "forms that DFT began to relax": 16}, "other_forms": [{"form": "[NbOCl(OH)₃]⁻", "spin": "singlet", "shape": "square pyramidal", "donors": {"Cl": 1, "OH": 3, "O": 1}, "free_energy_above_it_with_no_outer_waters_kJ_per_mol": {"ωB97M-V": 0.4, "PBE0-D3(BJ)": -6.3, "r²SCAN-D4": 0.1, "LC-ωPBE-D3(BJ)": -4.3}}], "B3LYP-D4_harmonic_wavenumbers_cm⁻¹": "88 109 116 138 168 179 192 216 226 238 245 286 340 364 378 423 540 548 589 595 620 632 671 911 1563 3746 3771 3778 3784 3825", "B3LYP-D4_atoms_Å": "Nb 0.000 0.000 0.000; Cl 0.843 -2.330 -1.302; O -1.380 -0.144 -1.412; O -0.589 1.402 0.851; O -1.516 -1.431 1.000; O 1.416 0.857 -1.045; O 1.116 -0.813 1.418; H 1.922 0.269 -1.628; H -1.337 -0.941 -1.963; H -2.160 -1.867 0.417; H -1.154 -2.124 1.576; H 1.466 -1.697 1.232", "its_clusters_with_outer_waters": [{"hydrogen_bonds_given_to_the_outer_waters": 5, "hydrogen_bonds_taken_from_them": 7, "ωB97M-V_charge_on_them_e": -0.09, "B3LYP-D4_bonds_to_the_centre_Å": {"Cl": [2.982], "O": [1.756], "OH": [1.917, 1.965, 2.0], "H₂O": [2.217]}, "ωB97M-V_chemical_potential_less_that_with_no_outer_waters_kJ_per_mol": -9.5}], "the_first_cluster's_B3LYP-D4_atoms_Å": "Nb 0.000 0.000 0.000; Cl -0.328 -2.806 -0.956; O -1.390 0.305 -1.406; O 0.089 1.626 0.656; O -1.828 -0.649 1.074; O 1.477 0.003 -1.223; O 0.855 -0.964 1.483; H 1.471 -0.126 -2.210; H -1.941 -0.424 -1.771; H -2.735 -0.700 0.685; H -1.829 -1.154 1.927; H 0.713 -1.914 1.687; O 1.343 -0.192 -3.912; H 0.619 0.474 -3.975; H 0.903 -1.061 -4.062; O 0.080 -0.004 3.980; H 0.473 -0.283 3.118; H -0.386 0.835 3.756; O -3.734 2.105 2.177; H -4.105 1.246 2.431; H -3.637 2.053 1.198; O -1.724 -1.938 3.441; H -1.137 -1.242 3.841; H -2.519 -1.986 3.994; O 0.129 -2.684 -4.083; H -0.753 -2.638 -4.482; H -0.040 -2.786 -3.120; O -3.051 -1.830 -2.217; H -3.643 -1.583 -1.476; H -2.356 -2.384 -1.804; O -3.452 1.857 -0.568; H -3.711 2.508 -1.237; H -2.642 1.399 -0.916; O -0.701 1.672 -3.657; H -0.994 1.221 -2.824; H -1.450 1.588 -4.266; O -1.114 2.329 3.004; H -2.072 2.233 2.778; H -0.653 2.155 2.147; O -4.325 -0.674 -0.030; H -5.102 -0.807 0.534; H -4.301 0.286 -0.254; O -0.613 4.869 3.920; H -0.337 4.761 4.842; H -0.786 3.948 3.601; O 0.064 -3.621 2.103; H -0.667 -3.203 2.605; H -0.240 -3.632 1.174"}], "run_times": ["a search by a learned potential (OrbMol-v2, with a cheap continuum), with single points by B3LYP-D4 in C-PCM water in PySCF, 3 runs (3 to 15 atoms): 18 to 139 s each on 8 vCPUs (AMD EPYC).", "relaxation of the likeliest forms by B3LYP-D4 in C-PCM water, in PySCF, 5 runs (12 to 13 atoms): 135 to 334 s each on 8 vCPUs (AMD EPYC, Intel Xeon).", "a search by a learned potential (OrbMol-v2, with a cheap continuum), with single points and forces by B3LYP-D4 in C-PCM water in PySCF, 2 runs (15 to 16 atoms): 166 to 188 s each on 8 vCPUs (Intel Xeon).", "a search by a learned potential (OrbMol-v2, with a cheap continuum and a closed-shell stand-in for the centre), with single points by B3LYP-D4 in C-PCM water in PySCF, 2 runs (12 to 13 atoms): 58 to 72 s each on 8 vCPUs (Intel Xeon).", "a search by a learned potential (OrbMol-v2, with a cheap continuum and a closed-shell stand-in for the centre), with single points and forces by B3LYP-D4 in C-PCM water in PySCF, 2 runs (15 to 16 atoms): 118 to 119 s each on 8 vCPUs (AMD EPYC, Intel Xeon).", "relaxation of the likeliest forms by B3LYP-D4 in C-PCM water, in PySCF, 3 runs (3 to 7 atoms): 17 to 87 s each on 4 vCPUs (AMD EPYC, Intel Xeon).", "vibrations by B3LYP-D4 in C-PCM water, in PySCF, 4 runs (3 to 10 atoms): 5 to 218 s each on 4 vCPUs (AMD EPYC).", "def2-TZVPD single points in PySCF, in four functionals in SMD water, and in ωB97M-V also in C-PCM and a vacuum, 14 runs (1 to 13 atoms): 9 to 349 s each on 4 vCPUs (AMD EPYC, Intel Xeon).", "vibrations by B3LYP-D4 in C-PCM water, in PySCF, 2 runs (12 to 13 atoms): 111 to 199 s each on 16 vCPUs (AMD EPYC).", "a search for forms with more bound waters by a learned potential (OrbMol-v2, with a cheap continuum), with single points by B3LYP-D4 in C-PCM water in PySCF, 2 runs (15 to 16 atoms): 38 to 55 s each on 8 vCPUs (AMD EPYC).", "a search of outer waters by a learned potential (OrbMol-v2, with a cheap continuum), 8 runs (37 to 49 atoms): 419 to 915 s each on 32 vCPUs (AMD EPYC, Intel Xeon).", "relaxation with outer waters by B3LYP-D4 in C-PCM water, in PySCF, 13 runs (37 to 49 atoms): 310 to 1,126 s each on 16 vCPUs (AMD EPYC, Intel Xeon).", "a search of outer waters by a learned potential (OrbMol-v2, with a cheap continuum), with a closed-shell stand-in for the centre, 5 runs (46 to 49 atoms): 646 to 1,410 s each on 32 vCPUs (AMD EPYC, Intel Xeon).", "def2-TZVPD single points in PySCF, in three functionals in SMD water, 5 runs (46 to 49 atoms): 780 to 1,174 s each on 16 vCPUs (AMD EPYC).", "vibrations with outer waters by B3LYP-D4 in C-PCM water, in PySCF, 9 runs (37 to 49 atoms): 642 to 1,618 s each on 32 vCPUs (AMD EPYC, Intel Xeon).", "single point by B3LYP-D4 in C-PCM water, in PySCF (1 atoms): 11 s on 4 vCPUs (AMD EPYC).", "def2-TZVPD single points in PySCF, in three functionals in SMD water, 3 runs (37 atoms): 535 to 639 s each on 8 vCPUs (AMD EPYC, Intel Xeon)."]}